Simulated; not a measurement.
{"formula": "Ir2PdZn8", "space_group": "Immm", "property": "electric field gradients and quadrupole couplings", "method": {"name": "r²SCAN", "program": "our DFT code", "known_error": "These runs use's own PAW data, which differ from the ground state's."}, "notes": ["The gradients are for atoms at rest. Vzz is the tensor's principal value of largest size. A coupling is the size of eQVzz/h, for the isotope's tabulated quadrupole moment Q (Stone, IAEA, INDC(NDS)-0833, 2021). A site's number counts its element's sites in the structure's order.", "Spin–orbit coupling is left out, which can move the gradients at and beside Ir. In our tests it moved some heavy elements' by next to nothing, and Bi's in Bi₂Se₃ by over half."], "caution": "Some of these results are doubtful; see the notes after them.", "values": {"sites": {"Ir": {"Vzz_1e21_V_per_m2": 15.5, "asymmetry": 0.65, "Vzz_axis": "along b", "isotope": "191Ir", "quadrupole_coupling_size_MHz": 307, "highest_NQR_line_MHz": 164}, "Pd": {"Vzz_1e21_V_per_m2": -1.98, "asymmetry": 0.52, "isotope": "105Pd", "quadrupole_coupling_size_MHz": 31.5, "highest_NQR_line_MHz": 9.04}, "Zn1": {"Vzz_1e21_V_per_m2": -6.47, "asymmetry": 0.5, "isotope": "67Zn", "quadrupole_coupling_size_MHz": 19.1, "highest_NQR_line_MHz": 5.48}, "Zn2": {"Vzz_1e21_V_per_m2": 7.82, "asymmetry": 0.57, "isotope": "67Zn", "quadrupole_coupling_size_MHz": 23.1, "highest_NQR_line_MHz": 6.55}, "Zn3": {"Vzz_1e21_V_per_m2": 4.11, "asymmetry": 0.41, "isotope": "67Zn", "quadrupole_coupling_size_MHz": 12.1, "highest_NQR_line_MHz": 3.52}}}, "structure": {"cell": {"a": 4.143, "b": 6.894, "c": 11.04}, "sites": [["Ir", "4i", 0, 0, 0.2906], ["Pd", "2a", 0, 0, 0], ["Zn", "4h", 0, 0.1835, 0.5], ["Zn", "4j", 0.5, 0, 0.1443], ["Zn", "8l", 0, 0.2969, 0.1483]], "relaxed_in": "r²SCAN", "starting_structure": "a calculated one from the Alexandria database"}, "ground_state": {"method": "r²SCAN", "program": "our DFT code", "energy_above_hull_meV_per_atom": 55, "magnetic_order": "none"}, "notes_on_the_results": {"notes": ["By Löwdin's projections in our DFT code, Ir's d orbitals hold 8.70 electrons, and dxy + dx²−y² − (dxz + dyz)/2 − dz² is −0.06, with z along the axis of Vzz. These counts move charge from anions to cations, so they compare only between sites with like neighbours, and to about 0.03 electron. A positive imbalance makes Vzz more positive, but uneven p orbitals, which aren't counted, often outweigh it.", "The gradient at Pd is what is left of large parts that cancel. In our repeats of gradients over 0.3 × 10²¹ V/m² that passed our other checks, our DFT code's and VASP's sizes differed by over a quarter at 3 of 36 sites of Pd.", "The gradient at Ir is less sure than the known error says.", "At Pd, Zn1, Zn2 and Zn3, a coarser mesh of k-points may change the gradient by up to a quarter, or by 0.04 × 10²¹ V/m² where it is small."]}, "run_times": {"this_property": ["Our DFT code, r²SCAN single point with electric field gradients (11 atoms, 1,215 k-points): 71 s on 4 vCPUs (Intel Xeon).", "Our DFT code, r²SCAN single point with electric field gradients on a coarser k-mesh as a check (11 atoms, 576 k-points): 52 s on 4 vCPUs (Intel Xeon).", "Our DFT code, r²SCAN single point (11 atoms, 576 k-points): 45 s on 4 vCPUs (AMD EPYC).", "Together these used 11 vCPU-minutes."]}}